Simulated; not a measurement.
{"formula": "Ce2TcNi3Si4", "space_group": "P-4m2", "property": "electric field gradients and quadrupole couplings", "method": {"name": "r²SCAN", "program": "our DFT code", "known_error": "In our tests on 74 crystals, none a known magnet or with a U, 83 quadrupole couplings lay typically 10% from the measured ones, but small ones can be far off, and in four salts with nearly degenerate d orbitals Fe's Mössbauer splittings were mostly 1.6 to 3 times too large."}, "notes": ["The gradients are for atoms at rest. Vzz is the tensor's principal value of largest size. A coupling is the size of eQVzz/h, for the isotope's tabulated quadrupole moment Q (Stone, IAEA, INDC(NDS)-0833, 2021). A site's number counts its element's sites in the structure's order.", "Spin–orbit coupling is left out, which can move the gradients at and beside Ce. In our tests it moved some heavy elements' by next to nothing, and Bi's in Bi₂Se₃ by over half.", "The gradients are those of the magnetic state, whose order, uneven filling of the orbitals or slight distortion can give a site a gradient or an asymmetry that the structure's symmetry forbids. Where it makes a site's atoms differ, the largest is given. An NQR line leaves out the hyperfine field of that order, which would split it.", "The remaining notes are on the crystal's structure and ground state.", "r²SCAN leaves the 4f electron of trivalent Ce at the Fermi level, which can make an insulator a metal. A partly filled 4f shell has several states in r²SCAN, and a calculation can end in one that is up to 0.1 eV per atom above the lowest.", "r²SCAN can give a metal moments that are too large, or that the real one lacks, and can choose the wrong order."], "caution": "Some of these results are doubtful; see the notes after them.", "values": {"sites": {"Ce": {"Vzz_1e21_V_per_m2": null}, "Tc": {"Vzz_1e21_V_per_m2": 2.41, "asymmetry": 0.0, "isotope": "99Tc", "quadrupole_coupling_size_MHz": 7.51, "highest_NQR_line_MHz": 1.25}, "Ni1": {"Vzz_1e21_V_per_m2": 0.55, "asymmetry": 0.0, "Vzz_axis": "along c", "isotope": "61Ni", "quadrupole_coupling_size_MHz": 2.15, "highest_NQR_line_MHz": 1.08}, "Ni2": {"Vzz_1e21_V_per_m2": 0.86, "asymmetry": 0.98, "isotope": "61Ni", "quadrupole_coupling_size_MHz": 3.39, "highest_NQR_line_MHz": 1.94}, "Si1": {"Vzz_1e21_V_per_m2": -3.84, "asymmetry": 0.0}, "Si2": {"Vzz_1e21_V_per_m2": -3.66, "asymmetry": 0.0}, "Si3": {"Vzz_1e21_V_per_m2": 1.83, "asymmetry": 0.87}}}, "structure": {"cell": {"a": 4.058, "c": 9.574}, "sites": [["Ce", "2g", 0, 0.5, 0.2562], ["Tc", "1a", 0, 0, 0], ["Ni", "1b", 0.5, 0.5, 0], ["Ni", "2g", 0, 0.5, 0.6199], ["Si", "1c", 0.5, 0.5, 0.5], ["Si", "1d", 0, 0, 0.5], ["Si", "2g", 0, 0.5, 0.8685]], "relaxed_in": "r²SCAN", "starting_structure": "a calculated one from the Alexandria database"}, "ground_state": {"method": "r²SCAN", "program": "our DFT code", "energy_above_hull_meV_per_atom": 0, "magnetic_order": "ferromagnetic", "kind_of_order_is_decided_in_this_method": false}, "notes_on_the_results": {"notes": ["In 10²¹ V/m², Vzz comes out as +1.85 (asymmetry 0.38) at Ce. That isn't given as a value, since the f shell may be partly filled, and this calculation can't be relied on for which of its orbitals are filled.", "At Ni2, a coarser mesh of k-points changes the gradient by 5%.", "By Löwdin's projections, Ni1's d orbitals hold 8.82 electrons, and dxy + dx²−y² − (dxz + dyz)/2 − dz² is −0.09, with z along the axis of Vzz; Ni2's d orbitals hold 8.85 electrons, and dxy + dx²−y² − (dxz + dyz)/2 − dz² is +0.02, with z along the axis of Vzz. These counts move charge from anions to cations, so they compare only between sites with like neighbours, and to about 0.03 electron. A positive imbalance makes Vzz more positive, but uneven p orbitals, which aren't counted, often outweigh it.", "The gradient at Ni1 and Ni2 is less sure than the known error says. In our repeats of gradients over 0.3 × 10²¹ V/m² that passed our other checks, our DFT code's and VASP's sizes differed by over a quarter at 17 of 48 sites of Ni and 12 of 44 of Ir, against 4% of all others.", "At Tc, Si1, Si2 and Si3, a coarser mesh of k-points may change the gradient by up to a quarter, or by 0.04 × 10²¹ V/m² where it is small.", "Where the asymmetry is near 1, Vzz's sign and axis say little.", "The remaining notes are on the crystal's structure and ground state.", "The magnetic order is undecided, since the lowest states are too close to rank with confidence."]}, "run_times": {"this_property": ["Our DFT code, r²SCAN single point with electric field gradients, 2 runs (10 atoms, spin-polarised): 2.2 min (1,210 k-points) and 6.0 min (2,352 k-points) on 16 vCPUs (Intel Xeon).", "Our DFT code, r²SCAN single point (10 atoms, 576 k-points, spin-polarised): 83 s on 16 vCPUs (Intel Xeon).", "Together these used 2.5 vCPU-hours."]}}